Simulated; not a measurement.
{"formula": "SrGe(PO4)2", "space_group": "C2/c", "property": "phonon spectrum", "method": {"name": "harmonic phonons by finite displacements in r²SCAN", "program": "The DFT code for the forces and phonopy 4.13 for the interpolation, with our own scripts for the force constants and sums", "known_error": "In our tests of r²SCAN on insulators without moments, the highest optical frequency at Γ, without any longitudinal shift, was typically 1.3% from the measured one (91 crystals) and the entropy at 298 K 1.2% (62), with nine in ten within about 6 and 4%, but one soft polar mode was 30% too low."}, "notes": ["The force constants are from frozen waves at 6 distinct wavevectors, on a superlattice that is at least 10 Å across.", "The LO–TO splitting is from Born charges and ε∞ found by perturbation theory with r²SCAN.", "The optical frequencies at Γ are without the shift of the longitudinal modes.", "The sums over the modes are given whether or not the crystal survives to each temperature, and leave out anharmonicity and thermal expansion.", "An instability between the calculated wavevectors could be missed, as could a weak one to a uniform strain.", "The Debye temperature is that of a Debye spectrum with the same mean frequency, and can lie far from the usual one, which rests on the sound waves.", "The dispersion's lines are in the reciprocal axes of the conventional cell, and run from Γ up to the wave that doubles the primitive cell. A point with * is interpolated, which is least sure for the lowest branches, and can make a real mode imaginary. At ζ = 0 the longitudinal modes have their shift for that direction.", "Wavevectors q are in the reciprocal axes of the conventional cell.", "The remaining notes are on the crystal's structure and ground state.", "The gap in r²SCAN is typically 20 to 30% too narrow, by our tests."], "values": {"has_imaginary_modes": false, "highest_frequency_cm-1": 1231, "optical_frequencies_at_gamma_cm-1": [68, 101, 102, 120, 123, 130, 144, 149, 151, 158, 169, 171, 188, 200, 216, 225, 230, 232, 237, 249, 263, 283, 286, 296, 300, 303, 315, 320, 328, 337, 386, 396, 424, 432, 433, 443, 461, 464, 499, 502, 513, 543, 543, 544, 562, 569, 579, 585, 591, 649, 669, 670, 701, 926, 931, 955, 960, 978, 986, 997, 1009, 1053, 1074, 1075, 1134, 1147, 1150, 1183, 1206], "highest_longitudinal_frequency_at_gamma_cm-1": 1231, "frequencies_at_zone_boundary_cm-1": {"q = (1, 0, 0)": [60, 76, 80, 80, 86, 94, 104, 130, 132, 133, 134, 151, 152, 172, 178, 189, 207, 209, 218, 226, 233, 244, 246, 273, 281, 286, 296, 300, 309, 324, 325, 331, 347, 383, 391, 431, 432, 445, 453, 464, 469, 492, 499, 513, 542, 543, 547, 563, 566, 577, 587, 593, 661, 668, 694, 702, 925, 931, 956, 959, 977, 990, 996, 1011, 1053, 1076, 1084, 1123, 1160, 1192, 1207, 1223], "q = (0, 0, 1/2)": [62, 62, 75, 75, 110, 110, 119, 119, 132, 132, 145, 145, 157, 157, 184, 184, 209, 209, 220, 220, 237, 237, 260, 260, 276, 276, 299, 299, 311, 311, 346, 346, 378, 378, 387, 387, 438, 438, 457, 457, 487, 487, 509, 509, 541, 541, 564, 564, 576, 576, 592, 592, 660, 660, 686, 686, 928, 928, 958, 958, 996, 996, 1006, 1006, 1060, 1060, 1138, 1138, 1160, 1160, 1198, 1198], "q = (1/2, 1/2, 0)": [63, 87, 93, 105, 114, 116, 137, 143, 149, 150, 168, 178, 183, 196, 208, 210, 219, 223, 231, 234, 257, 259, 278, 278, 283, 286, 306, 314, 320, 324, 328, 330, 370, 371, 396, 396, 422, 422, 428, 433, 485, 487, 498, 498, 531, 531, 566, 568, 584, 589, 604, 605, 660, 660, 677, 677, 956, 957, 961, 963, 1004, 1004, 1022, 1022, 1064, 1067, 1108, 1116, 1150, 1165, 1187, 1188], "q = (1/2, 1/2, 1/2)": [70, 81, 90, 100, 112, 119, 136, 140, 142, 153, 156, 163, 184, 192, 197, 197, 221, 241, 242, 255, 258, 263, 285, 289, 295, 299, 303, 305, 318, 322, 323, 325, 348, 349, 398, 400, 410, 412, 445, 447, 491, 493, 494, 496, 538, 538, 561, 564, 577, 588, 601, 609, 657, 662, 677, 679, 948, 950, 966, 969, 1002, 1008, 1008, 1009, 1074, 1080, 1102, 1118, 1150, 1160, 1186, 1192], "q = (1, 0, 1/2)": [72, 72, 85, 85, 96, 96, 107, 107, 133, 133, 151, 151, 160, 160, 181, 181, 214, 214, 226, 226, 243, 243, 268, 268, 274, 274, 296, 296, 308, 308, 338, 338, 375, 375, 389, 389, 438, 438, 463, 463, 474, 474, 509, 509, 541, 541, 560, 560, 574, 574, 589, 589, 677, 677, 683, 683, 928, 928, 958, 958, 998, 998, 1004, 1004, 1066, 1066, 1102, 1102, 1183, 1183, 1205, 1205]}, "dispersion_cm-1": {"(ζ, 0, 0)": {"ζ = 0": [0, 0, 0, 68, 101, 102, 120, 123, 130, 144, 149, 151, 158, 171, 188, 197, 215, 216, 225, 230, 232, 237, 249, 263, 283, 286, 296, 300, 303, 320, 324, 329, 337, 386, 396, 427, 432, 433, 461, 464, 467, 499, 502, 513, 543, 544, 546, 562, 569, 579, 585, 592, 649, 669, 701, 701, 926, 931, 955, 960, 978, 989, 997, 1009, 1053, 1075, 1076, 1147, 1150, 1183, 1206, 1223], "ζ = 1/2*": [35, 44, 65, 76, 95, 95, 111, 127, 130, 138, 142, 145, 172, 174, 174, 194, 211, 216, 217, 224, 235, 242, 248, 269, 282, 286, 298, 298, 307, 322, 324, 329, 342, 385, 393, 429, 432, 437, 459, 464, 468, 497, 499, 513, 543, 543, 547, 563, 567, 578, 586, 593, 654, 669, 698, 702, 925, 931, 955, 960, 978, 989, 996, 1010, 1053, 1076, 1079, 1133, 1158, 1188, 1207, 1223], "ζ = 1": [60, 76, 80, 80, 86, 94, 104, 130, 132, 133, 134, 151, 152, 172, 178, 189, 207, 209, 218, 226, 233, 244, 246, 273, 281, 286, 296, 300, 309, 324, 325, 331, 347, 383, 391, 431, 432, 445, 453, 464, 469, 492, 499, 513, 542, 543, 547, 563, 566, 577, 587, 593, 661, 668, 694, 702, 925, 931, 956, 959, 977, 990, 996, 1011, 1053, 1076, 1084, 1123, 1160, 1192, 1207, 1223]}, "(0, ζ, 0)": {"ζ = 0": [0, 0, 0, 68, 101, 115, 120, 123, 130, 144, 149, 151, 158, 169, 176, 188, 200, 217, 225, 230, 232, 237, 249, 266, 283, 286, 296, 303, 315, 320, 328, 337, 381, 396, 408, 424, 432, 433, 443, 464, 464, 499, 508, 513, 543, 544, 544, 562, 569, 579, 589, 591, 649, 669, 670, 701, 926, 931, 960, 978, 986, 997, 1008, 1053, 1073, 1074, 1102, 1134, 1147, 1153, 1183, 1206], "ζ = 1/2*": [71, 72, 98, 106, 114, 117, 136, 143, 147, 154, 165, 182, 185, 193, 208, 211, 218, 228, 228, 230, 257, 259, 277, 281, 282, 288, 305, 315, 321, 322, 327, 331, 369, 372, 395, 397, 421, 422, 428, 433, 485, 487, 497, 498, 531, 531, 565, 569, 582, 596, 597, 609, 659, 661, 674, 680, 956, 957, 961, 963, 1002, 1009, 1016, 1027, 1064, 1066, 1107, 1122, 1145, 1167, 1185, 1189], "ζ = 1": [60, 76, 80, 80, 86, 94, 104, 130, 132, 133, 134, 151, 152, 172, 178, 189, 207, 209, 218, 226, 233, 244, 246, 273, 281, 286, 296, 300, 309, 324, 325, 331, 347, 383, 391, 431, 432, 445, 453, 464, 469, 492, 499, 513, 542, 543, 547, 563, 566, 577, 587, 593, 661, 668, 694, 702, 925, 931, 956, 959, 977, 990, 996, 1011, 1053, 1076, 1084, 1123, 1160, 1192, 1207, 1223]}, "(0, 0, ζ)": {"ζ = 0": [0, 0, 0, 68, 102, 109, 120, 123, 130, 144, 149, 151, 158, 171, 172, 188, 200, 216, 225, 230, 237, 242, 249, 263, 283, 286, 296, 300, 303, 320, 327, 337, 375, 386, 396, 424, 432, 433, 445, 461, 464, 499, 502, 517, 543, 544, 562, 569, 570, 579, 585, 595, 649, 669, 673, 701, 926, 931, 955, 960, 978, 997, 1009, 1009, 1053, 1075, 1132, 1147, 1150, 1172, 1183, 1206], "ζ = 1/4*": [34, 46, 70, 75, 100, 109, 110, 120, 122, 143, 147, 154, 156, 166, 176, 189, 206, 215, 223, 223, 240, 242, 243, 268, 280, 283, 293, 299, 308, 320, 328, 349, 365, 384, 391, 413, 434, 437, 448, 462, 472, 496, 504, 515, 541, 544, 563, 566, 574, 577, 588, 594, 652, 667, 676, 696, 926, 930, 956, 959, 984, 998, 1007, 1008, 1054, 1070, 1134, 1144, 1151, 1169, 1190, 1204], "ζ = 1/2": [62, 62, 75, 75, 110, 110, 119, 119, 132, 132, 145, 145, 157, 157, 184, 184, 209, 209, 220, 220, 237, 237, 260, 260, 276, 276, 299, 299, 311, 311, 346, 346, 378, 378, 387, 387, 438, 438, 457, 457, 487, 487, 509, 509, 541, 541, 564, 564, 576, 576, 592, 592, 660, 660, 686, 686, 928, 928, 958, 958, 996, 996, 1006, 1006, 1060, 1060, 1138, 1138, 1160, 1160, 1198, 1198]}}, "density_of_states": {"bin_width_cm-1": 100, "percent_of_modes": [6, 16, 15, 12, 10, 12, 6, 0, 0, 7, 7, 7, 1]}, "mean_frequency_cm-1": 499, "mean_frequency_by_element_cm-1": {"Sr": 121, "Ge": 288, "P": 656, "O": 534}, "debye_temperature_of_the_mean_frequency_K": 958, "widest_gap_cm-1": 223, "branch_groups": [{"branches": 44, "range_cm-1": [0, 518], "kinetic_energy_percent": {"O": 64, "Sr": 14, "Ge": 13}}, {"branches": 8, "range_cm-1": [531, 609], "kinetic_energy_percent": {"O": 71, "P": 26}}, {"branches": 4, "range_cm-1": [649, 702], "kinetic_energy_percent": {"O": 71, "P": 25}}, {"branches": 16, "range_cm-1": [925, 1231], "kinetic_energy_percent": {"O": 71, "P": 29}}], "zero_point_energy_meV_per_atom": 92.8, "vibrational_free_energy_meV_per_atom": {"50 K": 93, "100 K": 92, "200 K": 84, "298 K": 71, "600 K": -1, "1000 K": -147}, "vibrational_entropy_J_per_K_mol_atoms": {"50 K": 1.0, "100 K": 3.8, "200 K": 10.1, "298 K": 15.8, "600 K": 29.1, "1000 K": 40.6}, "isochoric_heat_capacity_J_per_K_mol_atoms": {"50 K": 2.2, "100 K": 6.3, "200 K": 12.3, "298 K": 16.1, "600 K": 21.5, "1000 K": 23.5}, "isochoric_specific_heat_at_298_K_J_per_g_K": 0.551, "mean_on_site_force_constant_N_per_m": {"Sr": 93, "Ge": 459, "P": 1032, "O": 368}, "rms_displacement_along_one_axis_at_298_K_Å": {"Sr": 0.092, "Ge": 0.063, "P": 0.064, "O": 0.087}, "rms_displacement_along_one_axis_at_0_K_Å": {"Sr": 0.043, "Ge": 0.034, "P": 0.038, "O": 0.056}, "rms_displacement_by_axis_at_298_K_Å": {"Sr": {"a": 0.086, "b": 0.101, "c": 0.097}, "Ge": {"a": 0.064, "b": 0.058, "c": 0.062}, "P": {"a": 0.07, "b": 0.059, "c": 0.065}, "O": {"a": 0.085, "b": 0.087, "c": 0.088}}}, "structure": {"cell": {"a": 16.241, "b": 5.077, "c": 7.898, "beta": 115.28}, "sites": [["Sr", "4e", 0, 0.6979, 0.25], ["Ge", "4c", 0.25, 0.25, 0], ["P", "8f", 0.1473, 0.2411, 0.263], ["O", "8f", 0.0524, 0.2731, 0.1097], ["O", "8f", 0.1505, 0.0219, 0.8683], ["O", "8f", 0.1645, 0.4723, 0.404], ["O", "8f", 0.2252, 0.2345, 0.2043]], "relaxed_in": "r²SCAN", "starting_structure": "a measured one from the Crystallography Open Database"}, "ground_state": {"method": "r²SCAN", "program": "dft", "energy_above_hull_meV_per_atom": 0, "magnetic_order": "none"}, "notes_on_the_results": {"notes": ["The zone's boundary is listed only where a wave doubles the cell. The softest mode there has 40% of its kinetic energy on O, 29% on Ge, 20% on P and 11% on Sr, and moves the atoms mostly along c."]}, "run_times": {"this_property": ["r²SCAN single point (24 atoms, 48 k-points): 20 s on 4 vCPUs (AMD EPYC).", "r²SCAN single point, 171 runs: from 9 s (24 atoms, 48 k-points) to 33 s (48 atoms, 24 k-points) on 16 vCPUs (AMD EPYC), summing to 59 min.", "r²SCAN DFPT permittivity and Born charges with their ground state (24 atoms, 36 k-points, further k-points of its own for the field's response): 17 s on 16 vCPUs (AMD EPYC).", "phonopy, phonon spectrum and thermal properties from given force constants (24 atoms): 12 s on 4 vCPUs (AMD EPYC).", "phonopy, phonon density of states from given force constants (24 atoms): 6 s on 4 vCPUs (AMD EPYC).", "phonopy, phonon dispersion from given force constants (24 atoms): 2 s on 4 vCPUs (AMD EPYC).", "Together these used 16 vCPU-hours."]}}